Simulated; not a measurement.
{"formula": "Ca2InNbO6", "space_group": "P2_1/c", "property": "relaxed structure and ground state", "method": {"name": "B3LYP", "program": "dft", "in_general": "The crystal is relaxed with density functional theory in a plane-wave PAW code, using B3LYP, a hybrid functional that was fitted to molecules, with a fifth of exact exchange, with spin. DFT starts from a learned potential's guess (PET-MAD or PET-OMat) where that lies near the starting structure, and from the starting structure too where the guess goes far. A few collinear magnetic orders are tried wherever a moment survives, and the relaxation keeps the starting symmetry unless such an order lowers it. All this is at 0 K, for perfectly ordered crystals, without zero-point energy, spin–orbit coupling, a Hubbard U or long-range dispersion forces. Here r²SCAN relaxes each crystal first and searches its magnetic orders. B3LYP then relaxes it again on a coarser k-mesh, and its energy is corrected to the usual mesh by the change that r²SCAN shows between the two. In HSE06, where we tested it, that leaves an error of about 2 meV per atom in an insulator, and up to 20 in a metal. Where both functionals give a crystal no moments and a gap of over 0.15 eV, and r²SCAN shows that the coarser mesh displaces its structure, that is corrected in the same way."}, "values": {"volume_Å3_per_atom": 12.75, "density_g_per_cm3": 5.0, "formation_energy_eV_per_atom": -2.869, "band_gap_eV": 5.26, "least_direct_gap_eV": 5.46, "magnetic_order": "none"}, "structure": {"cell": {"a": 5.555, "b": 5.754, "c": 9.733, "beta": 124.93}, "sites": [["Ca", "4e", 0.2608, -0.0529, 0.7471], ["In", "2a", 0, 0, 0], ["Nb", "2d", 0.5, 0, 0.5], ["O", "4e", 0.1567, -0.0411, 0.2619], ["O", "4e", 0.2607, 0.1896, 0.551], ["O", "4e", 0.3742, 0.7138, 0.5598]], "relaxed_in": "B3LYP", "starting_structure": "a measured one from the Crystallography Open Database", "before_relaxation": {"space_group": "P2_1/c", "cell": {"a": 5.528, "b": 5.711, "c": 9.666, "beta": 124.89}, "sites": [["Ca", "4e", 0.25, 0, 0.75], ["In", "2a", 0, 0, 0], ["Nb", "2d", 0.5, 0, 0.5], ["O", "4e", 0.1573, 0, 0.2613], ["O", "4e", 0.2613, 0.1867, 0.552], ["O", "4e", 0.3653, 0.7093, 0.552]]}}, "measured": ["The calculation began from the structure of COD 1533610 (Journal of Solid State Chemistry 177 979 2004)."], "notes_on_the_results": {"notes": ["Relaxed Ca₂InNbO₆: space group P2_1/c, 20 atoms in the primitive cell, 12.75 Å³ per atom, 5.00 g/cm³", "Neighbours: Ca has 8 O at 2.33 to 2.88 Å [1 more O at 3.33 Å]. In has 6 O (2 at 2.17, 2 at 2.18 and 2 at 2.19 Å) [InO₆ octahedron, angles 87 to 93°]. Nb has 6 O (2 at 1.99 and 4 at 2.00 Å) [NbO₆ octahedron]. O1 has 1 Nb at 2.00 Å, 1 In at 2.18 Å and 2 Ca at 2.33 and 2.43 Å. O2 has 1 Nb at 1.99 Å, 1 In at 2.17 Å and 3 Ca (1 at 2.36, 1 at 2.67 and 1 at 2.79 Å). O3 has 1 Nb at 2.00 Å, 1 In at 2.19 Å and 3 Ca (1 at 2.37, 1 at 2.62 and 1 at 2.88 Å). The shortest Ca–In distance is 3.24 Å, Ca–Nb 3.27 Å, Ca–Ca 3.90 Å and In–Nb 3.99 Å.", "DFT ends in this structure both from the starting structure and from a learned potential's guess.", "Formation energy: −2.869 eV per atom, from fcc Ca (space group Fm-3m), tetragonal In (space group I4/mmm), bcc Nb (space group Im-3m) and O₂ molecules.", "Magnetism: no moments.", "r²SCAN had relaxed the crystal to 12.49 Å³ per atom.", "Band gap (B3LYP): 5.26 eV, indirect, from a point near k = (0.25, 0.32, −0.14) to Γ. The least direct gap is 5.46 eV, at Γ. On this structure r²SCAN's gap is 3.94 eV, and its least direct gap is 4.14 eV. Here k is in the reciprocal axes of the conventional cell."]}, "run_times": {"this_calculation": ["The learned potential PET-MAD, first guess at the structure, which DFT may not use (20 atoms): 15 s on 4 vCPUs (AMD EPYC).", "r²SCAN single point, 3 runs (20 atoms): from 16 s (18 k-points) to 80 s (36 k-points, spin-polarised) on 4 vCPUs (Intel Xeon), summing to 2.8 min.", "r²SCAN single point, 2 runs (20 atoms, 150 k-points): 6 to 11 s each on 16 vCPUs.", "r²SCAN relaxation (20 atoms, 36 k-points, 5 steps): 25 s on 16 vCPUs (Intel Xeon).", "r²SCAN relaxation (20 atoms, 24 k-points, 7 steps): 1.7 min on 4 vCPUs (Intel Xeon).", "B3LYP relaxation (20 atoms, 18 k-points, 5 steps): 4.0 min on 16 vCPUs (Intel Xeon).", "r²SCAN single point with band energies (20 atoms, 36 k-points, bands at 92 k-points): 13 s on 16 vCPUs (Intel Xeon).", "r²SCAN single point with band energies, 3 runs (20 atoms, 36 k-points): from 17 s (bands at 6 k-points) to 33 s (bands at 27 k-points) on 4 vCPUs (Intel Xeon), summing to 81 s.", "B3LYP single point with band energies (20 atoms, 24 k-points, bands at 3 k-points): 91 s on 16 vCPUs (Intel Xeon).", "Together these used 2.1 vCPU-hours."]}}